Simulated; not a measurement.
{"formula": "Rh3Bi2S2", "space_group": "R-3m", "property": "relaxed structure and formation energy", "method": {"name": "r²SCAN", "program": "dft", "known_error": "On compounds other than oxides and halides in our tests, it missed measured formation enthalpies by 0.06 eV per atom and volumes by 1.6% on average. Its competing phases and elements may have used any of our builds. Put on one zero, their energies agreed within 0.13 meV per atom in nine of ten, but about one magnetic run in fifty ended in another state."}, "notes": ["A learned potential took the relaxation's first steps, and DFT finished it. No distortion of lower symmetry was looked for, except any that an order of spins or orbitals brings, so the crystal may be unstable against one.", "The values with spin–orbit coupling rest on a further run, with no atom moved and the spins started along c. All the others leave it out. In our tests on four compounds of Pb, formation energies lay 0.12 eV per atom below measured enthalpies on average without the coupling, and 0.03 below with it.", "The hull is built from a list of measured and predicted phases of these elements, in the same method. Most of those were relaxed by a learned potential and then loosely by DFT, which in a few left the potential's cell as it was.", "In our tests the cohesive energies of 22 transition metals missed by 0.4 eV per atom on average, and a compound carries its elements' errors in proportion.", "Without spin–orbit coupling, which lowers free atoms of Tl, Pb, Bi and Po, the cohesive energy is too high.", "The states at the Fermi level are averaged over about 0.1 eV.", "A label such as Bi1 counts that element's sites, in the structure's order.", "The formation energy is relative to fcc Rh, rhombohedral Bi and orthorhombic S₈."], "caution": "Some of these results are doubtful; see the notes after them.", "structure": {"cell": {"a": 5.904, "c": 13.429}, "sites": [["Rh", "9d", 0.5, 0, 0.5], ["Bi", "3a", 0, 0, 0], ["Bi", "3b", 0, 0, 0.5], ["S", "6c", 0, 0, 0.2834]], "relaxed_in": "r²SCAN", "before_relaxation": {"source": "a calculated one from the Alexandria database", "space_group": "R-3m", "cell": {"a": 5.927, "c": 13.591}, "sites": [["Rh", "9d", 0.5, 0, 0.5], ["Bi", "3a", 0, 0, 0], ["Bi", "3b", 0, 0, 0.5], ["S", "6c", 0, 0, 0.2835]]}}, "values": {"formation_energy_eV_per_atom": -0.379, "energy_above_hull_meV_per_atom": 56, "cohesive_energy_eV_per_atom": 4.21, "band_gap_eV": 0.0, "states_at_fermi_level_per_eV_per_atom": 0.47, "unenhanced_sommerfeld_coefficient_mJ_per_K2_per_mol_of_atoms": 1.1, "density_g_per_cm3": 9.72, "volume_Å3_per_atom": 19.3, "magnetic_order": "antiferromagnetic", "kind_of_order_is_decided_in_this_method": false, "net_moment_μB_per_formula_unit": 0.0, "formation_energy_with_spin_orbit_eV_per_atom": -0.325, "band_gap_with_spin_orbit_eV": 0.0, "states_at_fermi_level_with_spin_orbit_per_eV_per_atom": 0.52, "dimensions_of_bonding": 3, "is_polar": false, "nearest_neighbours_Å": {"Rh–S": 2.32, "Rh–Bi": 2.81, "Bi–S": 2.91}, "neighbours": {"Rh": "2 S at 2.32 Å (180° apart), 4 Bi (2 at 2.81 and 2 at 2.95 Å) and 4 Rh at 2.95 Å", "Bi1": "6 Rh at 2.81 Å", "Bi2": "2 S at 2.91 Å and 6 Rh at 2.95 Å", "S": "3 Rh at 2.32 Å and 1 Bi at 2.91 Å"}, "lowest_mixture_of_other_formulas": [{"formula": "BiRhS", "space_group": "P2_13", "share_of_atoms": 0.479, "formation_energy_eV_per_atom": -0.496, "structure_is_from": "the Materials Project"}, {"formula": "Rh17S15", "space_group": "Pm-3m", "share_of_atoms": 0.269, "formation_energy_eV_per_atom": -0.553, "structure_is_from": "the Materials Project"}, {"formula": "RhBi", "space_group": "P6_3/mmc", "share_of_atoms": 0.252, "formation_energy_eV_per_atom": -0.192, "structure_is_from": "the Materials Project"}], "energy_above_that_mixture_meV_per_atom": 56}, "notes_on_the_results": {"notes": ["Another structure of this formula, one from the Materials Project in space group C2/m, lies 45 meV per atom below the crystal. That structure has a formation energy of −0.424 eV per atom and 20.1 Å³ per atom, and is listed with 14 atoms in its primitive cell. On its own mesh of k-points, that structure's gap is zero in r²SCAN. The Materials Project or the COD lists a sample in that space group.", "The magnetic order is undecided, since the lowest states are too close to rank with confidence. DFT often gives a metal weak moments that the real one lacks, so this one's may not be real."]}, "run_times": {"relaxation_and_ground_state": ["The learned potential PET-MAD, first guess at the structure, which DFT may not use (7 atoms): 10 s on 4 vCPUs (AMD EPYC).", "r²SCAN single point, 8 runs (7 atoms): from 8 s (4×4×4 k-mesh, spin-polarised) to 46 s (784 k-points, spin-polarised) on 4 vCPUs (Intel Xeon), summing to 2.8 min.", "r²SCAN single point, 6 runs (spin-polarised): from 7 s (14 atoms, 200 k-points, light settings) to 26 s (14 atoms, 160 k-points, light settings) on 16 vCPUs, summing to 94 s.", "r²SCAN relaxation, 2 runs (7 atoms, 4 steps): 6 s (784 k-points) and 13 s (7×7×7 k-mesh, spin-polarised) on 16 vCPUs.", "r²SCAN single point with band energies (14 atoms, 392 k-points, bands at 98 k-points, spin-polarised): 34 s on 16 vCPUs (Intel Xeon).", "r²SCAN single point with density of states (14 atoms, 108 k-points, 864-point k-mesh for the density of states, spin-polarised): 15 s on 16 vCPUs (AMD EPYC).", "r²SCAN+SOC single point with density of states (14 atoms, 108 k-points, 864-point k-mesh for the density of states): 79 s on 16 vCPUs (Intel Xeon).", "Together these used 76 vCPU-minutes."]}}